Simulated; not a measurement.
{"what": "Modifying a surface, as before an etch: added I, on bare Ru(10-10)", "coverage": "8 I atoms in the cell, which is 8.7 per nm², or 1 for each (1×1) cell of the unreconstructed face", "series": "The coverage changes, through 1, 2, 4, 6, 8 and 12 in the cell.", "method": "Plane-wave PAW DFT in our DFT code, with a smooth cutoff centred on 570 eV, a shifted 3×4 mesh, a dipole correction, and Gaussian smearing of 0.2 eV, extrapolated to zero. Slabs and gases were relaxed in r²SCAN+rVV10. RPBE and rev-vdW-DF2 are single points on the r²SCAN+rVV10 structures and lattice, and of those only rev-vdW-DF2 has dispersion. The cell keeps the untreated lattice, so a modified layer can be strained. Energies have no zero-point, thermal or spin–orbit terms, and none is a barrier. Each slab's energy had a search for lower electronic states, spin-polarised ones included. Each gas is the lowest of a few shapes, in each functional's own lowest spin, which needn't be the measured ground state.", "starting_surface": "Ru₆₄, over 91.7 Å². The slab was cut from the bulk crystal, with 8 atomic layers. The lowest 2 are held at the bulk's places.", "search": "Basin hopping with short anneals, on the learned potentials PET-MAD-XS and PET-MAD-S (1.6), which have no spin, tried 13,486 structures, with the added atoms on the surface, in its bonds and beneath it. The lowest structures at a lower coverage (repeated at other sites) and with other added elements were also tried here, first on a learned potential. The surface's own atoms could move, but none was added or lost. A structure didn't count if a molecule had come off, if two like added atoms had bonded, if one lay among the held atoms, or if it stood over 6 Å above the starting top. DFT calculated 16 of them and relaxed 2, with PET-MAD-S choosing the optimiser's steps. The lowest in this cell needn't be the real surface's form, nor one that it can reach.", "known_errors": "This kind's check against measurements passed for structures, and missed for energies and levels. In r²SCAN+rVV10, 25 bond lengths of adatoms on metals, Si and Ge were off by a mean 1.3% (0.03 Å), and the commonest site was right in all 30 layers, though for I on Ni(100) the lowest structure was a rebuilt one, and not the measured overlayer. It overbound H, O, Cl and I on metals by a mean 12% of the bond to the free atom (0.41 eV in 14 cases, against a mark of 8%), and by 28% in the four with a halogen. On those 14, rev-vdW-DF2 erred by 12% and RPBE by 5%. They take the lowest calculated coverage, which can be below the measured one. In r²SCAN+rVV10, eight changes of a work function, ionisation energy or electron affinity were off by a mean 38% (0.51 eV, against a mark of 25%), and 11 of 12 measured signs were right. The largest error was 87% (2.6 eV), for O on diamond, where the search found a rebuilt layer that the real surface needn't have. Against nine measured enthalpies of reactions among main-group gases, the bare electronic energies were off by a mean 2% (0.16 eV) in r²SCAN+rVV10, 8% in RPBE, 5% in rev-vdW-DF2 and 2% in HSE06. Against four of tungsten's fluorides, which also lack spin–orbit coupling, r²SCAN+rVV10 overbound by a mean 7% (0.9 eV). Removal energies haven't been checked against measurements, and aren't etch rates. They can jump by several eV between coverages, with how well the hole heals. Of about 1,600 whose remaining atoms another calculation also reached, a fifth were over 10% lower with the rest in its lowest known form. RPBE's removal energies can be far below the others'. In one test each on Si, TiN and HfO₂, relaxing the slabs in RPBE at its own volume raised them by 1, 5 and 19% (up to 0.65 eV), which closed under a fifth of that difference. A second search, twice as hard and from another seed, ended over 0.05 eV a cell above or below the first in 3 of 78 plain overlayers, and in 33 of 76 rebuilt layers. Those 33 differed by a median 3% of the mean reaction energy (0.04 eV), and four by over 10%. On the same structures and one k-point, VASP differed from our DFT code by a mean 0.7% in both 173 reaction energies (0.01 eV) and 100 removal energies (0.03 eV).", "doubts": ["Some of these results are doubtful; see the notes after them."], "lowest_structure_in_r²SCAN+rVV10": "The added atoms lie on the surface, and break none of its back bonds.", "reaction_energies_eV (negative is downhill)": [{"reaction": "1/2 I₂(g) → I(surface)", "mean_from_the_starting_surface": {"r²SCAN+rVV10": -2.11, "RPBE": -1.22, "rev-vdW-DF2": -1.94}, "methods_on_its_sign": "they agree", "mean_from_6_to_8_in_the_cell": {"r²SCAN+rVV10": -0.91, "RPBE": -0.07, "rev-vdW-DF2": -0.87}}, {"reaction": "I(g) → I(surface)", "mean_from_the_starting_surface": {"r²SCAN+rVV10": -3.15, "RPBE": -2.21, "rev-vdW-DF2": -3.05}, "methods_on_its_sign": "they agree"}, {"reaction": "HI(g) → I(surface) + 1/2 H₂(g)", "mean_from_the_starting_surface": {"r²SCAN+rVV10": -2.06, "RPBE": -1.18, "rev-vdW-DF2": -1.93}, "methods_on_its_sign": "they agree"}], "taking_off_an_atom": {"about": "The energy to take one atom of the surface into the gas, alone or with ligands from within 5 Å. PET-MAD-S ranked up to 12 unlike atoms that have enough within that reach, mostly with only their own and the nearest others, and DFT relaxed what the easiest of those left behind. That had no further search, so each value is an upper bound on its reaction's energy in this cell. A lone atom was taken from a modified site. Bonds and moves are net changes, since a like atom can drop into the hole. Only these products were tried.", "from_this_surface": [{"leaves_as": "RuI(g)", "its_unpaired_electrons_in_r²SCAN+rVV10": 3, "energy_eV": {"r²SCAN+rVV10": 6.88, "RPBE": 5.14, "rev-vdW-DF2": 7.26}, "methods_on_the_sign": "they agree", "bonds_cut": {"Ru–Ru": 8}, "its_ligands": "It had 1 of its 1 ligand already.", "atoms_tried": 4, "largest_move_of_the_rest_Å": 0.23, "doubts": ["Some of these results are doubtful; see the notes after them."], "notes_on_the_results": {"doubts": ["It's magnetic in r²SCAN+rVV10 (9.2 μB over all atoms) but hardly or not at all in RPBE, so that may be r²SCAN's known excess of magnetism."]}}, {"leaves_as": "RuI₃(g)", "its_unpaired_electrons_in_r²SCAN+rVV10": 3, "energy_eV": {"r²SCAN+rVV10": 6.2, "RPBE": 3.08, "rev-vdW-DF2": 6.33}, "methods_on_the_sign": "they agree", "bonds_cut": {"Ru–Ru": 8, "Ru–I": 5}, "net_bonds_gained_by_the_rest": {"Ru–I": 1}, "its_ligands": "It had 1 of its 3 ligands, and took 2 from other atoms.", "atoms_tried": 3, "largest_move_of_the_rest_Å": 1.72, "doubts": ["Some of these results are doubtful; see the notes after them."], "notes_on_the_results": {"doubts": ["It's magnetic in r²SCAN+rVV10 (9.4 μB over all atoms) but hardly or not at all in RPBE, so that may be r²SCAN's known excess of magnetism.", "In r²SCAN+rVV10 the program warned of: unconfirmed state.", "In RPBE the program warned of: unconfirmed state.", "In rev-vdW-DF2 the program warned of: unconfirmed state."]}}, {"leaves_as": "RuI₄(g)", "its_unpaired_electrons_in_r²SCAN+rVV10": 0, "energy_eV": {"r²SCAN+rVV10": 7.68, "RPBE": 3.69, "rev-vdW-DF2": 7.29}, "methods_on_the_sign": "they agree", "bonds_cut": {"Ru–Ru": 8, "Ru–I": 9}, "net_bonds_gained_by_the_rest": {"Ru–I": 1}, "its_ligands": "It had 1 of its 4 ligands, and took 3 from other atoms.", "atoms_tried": 3, "largest_move_of_the_rest_Å": 1.74, "doubts": ["Some of these results are doubtful; see the notes after them."], "with_the_rest_in_its_lowest_known_form": {"about": "Another calculation reached a lower structure of the remaining atoms, by taking Ru off the surface with added I (4 in the cell). Getting there from this one may take several hops, which weren't calculated, or only another order of the spins.", "energy_eV": {"r²SCAN+rVV10": 7.38, "RPBE": 3.24, "rev-vdW-DF2": 6.98}, "doubts": ["Some of these results are doubtful; see the notes after them."], "notes_on_the_results": {"doubts": ["It's magnetic in r²SCAN+rVV10 (12.4 μB over all atoms) but hardly or not at all in RPBE, so that may be r²SCAN's known excess of magnetism."]}}, "notes_on_the_results": {"doubts": ["It's magnetic in r²SCAN+rVV10 (10.8 μB over all atoms) but hardly or not at all in RPBE, so that may be r²SCAN's known excess of magnetism.", "In r²SCAN+rVV10 the program warned of: unconfirmed state.", "In RPBE the program warned of: unconfirmed state.", "In rev-vdW-DF2 the program warned of: unconfirmed state."]}}], "from_the_starting_surface": [{"leaves_as": "Ru(g)", "its_unpaired_electrons_in_r²SCAN+rVV10": 4, "energy_eV": {"r²SCAN+rVV10": 7.91, "RPBE": 6.92, "rev-vdW-DF2": 8.22}, "methods_on_the_sign": "they agree", "bonds_cut": {"Ru–Ru": 8}, "atoms_tried": 3, "largest_move_of_the_rest_Å": 0.07, "doubts": ["Some of these results are doubtful; see the notes after them."], "notes_on_the_results": {"doubts": ["It's magnetic in r²SCAN+rVV10 (13.0 μB over all atoms) but hardly or not at all in RPBE, so that may be r²SCAN's known excess of magnetism.", "In r²SCAN+rVV10 the program warned of: unconfirmed state.", "In RPBE the program warned of: unconfirmed state.", "In rev-vdW-DF2 the program warned of: unconfirmed state."]}}]}, "the_modified_layer": {"about": "All in r²SCAN+rVV10, as means over each group. For the surface's own atoms, two numbers are the values before and after the modification. Bonds are judged by distance. A back bond joins two of the starting surface's atoms, other than H and terminal groups, and counts as broken once it's 25% longer or another atom has gone into it. ICOHP (more negative for a stronger covalent bond, and not a bond energy) and the bond order ICOBI come from our DFT code's own, still provisional projection, and compare only between bonds of the same elements. Bader's charges are left out where their basins are in doubt. Löwdin's depend on the projection, and show only trends.", "added_atoms": [{"atoms": "4 I, bonded to 4 Ru", "height_over_those_Å": 2.01, "Bader_charge_e": 0.0, "Löwdin_charge_e": 0.27, "I–Ru": {"length_Å": 2.72, "range_Å": [2.69, 2.75], "ICOHP_eV": -1.69, "ICOBI": 0.29}}, {"atoms": "4 I, bonded to 1 Ru", "height_over_those_Å": 2.67, "Bader_charge_e": -0.32, "Löwdin_charge_e": -0.26, "I–Ru": {"length_Å": 2.671, "ICOHP_eV": -2.6, "ICOBI": 0.51}}], "lowest_and_highest_added_atom_over_the_starting_top_Å": [1.68, 2.76], "mean_distance_to_the_nearest_like_added_atom_Å": {"I": 3.6}, "the_surface's_atoms": [{"atoms": "12 Ru, bonded to 1 I of the added atoms", "rise_Å": 0.01, "Bader_charge_e": [-0.04, 0.07], "change_of_Löwdin_charge_e": 0.06, "size_of_the_Hirshfeld_moment_μB": [0.25, 0.14], "back_bonds_an_atom": {"before": 9.3, "kept": 9.3}, "kept_back_bonds": {"to": "Ru", "length_Å": [2.637, 2.646], "ICOHP_eV": [-1.59, -1.54], "ICOBI": [0.351, 0.329]}}, {"atoms": "4 Ru, bonded to 2 I of the added atoms", "rise_Å": 0.03, "Bader_charge_e": [-0.04, 0.04], "change_of_Löwdin_charge_e": -0.01, "size_of_the_Hirshfeld_moment_μB": [0.75, 0.05], "back_bonds_an_atom": {"before": 8.0, "kept": 8.0}, "kept_back_bonds": {"to": "Ru", "length_Å": [2.627, 2.654], "ICOHP_eV": [-1.64, -1.5], "ICOBI": [0.386, 0.333]}}], "broken_back_bonds_in_the_cell": 0, "the_cell's_net_and_summed_absolute_moments_μB": {"before": [-0.0, 13.8], "after": [-2.09, 9.5], "note": "6.6 of that last sum lies on the held atoms at the slab's back, and not in the modified layer."}}, "levels_eV": {"work_function_before_and_after": {"r²SCAN+rVV10": [4.86, 4.96], "RPBE": [4.57, 4.65], "rev-vdW-DF2": [5.01, 4.93]}, "its_change": {"r²SCAN+rVV10": 0.1, "RPBE": 0.08, "rev-vdW-DF2": -0.08}}, "other_structures": {"others_that_r²SCAN+rVV10_relaxed_to_within_0.01_to_0.2_eV_a_cell": 0, "some_with_other_sites_or_bonds (which needn't be the next lowest)": [{"r²SCAN+rVV10_energy_above_this_one_eV_a_cell": 1.31, "added_atoms": "3 I bonded to 4 Ru; 2 I bonded to 1 Ru; 2 I bonded to 2 Ru; 1 I bonded to 3 Ru. Broken bonds of the surface's own: 8. New ones: 4."}]}, "structure": {"about": "Relaxed in r²SCAN+rVV10, in Cartesian Å, and without its 32 deepest atoms.", "cell": [[10.788, 0.0, 0.0], [0.0, 8.504, 0.0], [0.0, 0.0, 27.0]], "added": ["I 2.70 3.19 12.40", "I 8.09 3.19 12.40", "I 2.70 7.44 12.40", "I 8.09 7.44 12.40", "I 0.00 5.31 11.31", "I 0.00 1.06 11.31", "I 5.39 1.06 11.31", "I 5.39 5.31 11.31"], "others": ["Ru 8.09 3.19 9.72", "Ru 2.70 3.19 9.72", "Ru 8.09 7.44 9.72", "Ru 2.70 7.44 9.72", "Ru 10.79 3.19 9.67", "Ru 5.39 3.19 9.67", "Ru 10.79 7.44 9.67", "Ru 5.39 7.44 9.67", "Ru 9.40 1.06 8.93", "Ru 9.40 5.31 8.93", "Ru 4.01 5.31 8.93", "Ru 4.01 1.06 8.93", "Ru 6.78 1.06 8.93", "Ru 1.39 1.06 8.93", "Ru 6.78 5.31 8.93", "Ru 1.39 5.31 8.93", "Ru 9.43 3.19 7.42", "Ru 4.03 3.19 7.42", "Ru 6.76 7.44 7.42", "Ru 9.43 7.44 7.42", "Ru 1.36 7.44 7.42", "Ru 4.03 7.44 7.42", "Ru 6.76 3.19 7.42", "Ru 1.36 3.19 7.42", "Ru 8.09 1.06 6.65", "Ru 2.70 1.06 6.65", "Ru 8.09 5.31 6.65", "Ru 2.70 5.31 6.65", "Ru 5.39 1.06 6.65", "Ru 10.79 1.06 6.65", "Ru 5.39 5.31 6.65", "Ru 10.79 5.31 6.65"]}, "notes_on_the_results": {"doubts": ["It's magnetic in r²SCAN+rVV10 (9.5 μB over all atoms) but hardly or not at all in RPBE, so that may be r²SCAN's known excess of magnetism.", "In r²SCAN+rVV10 the program warned of: unconfirmed state.", "In RPBE the program warned of: unconfirmed state.", "In rev-vdW-DF2 the program warned of: unconfirmed state.", "Of the starting surface: It's magnetic in r²SCAN+rVV10 (13.8 μB over all atoms) but hardly or not at all in RPBE, so that may be r²SCAN's known excess of magnetism."]}, "run_times": ["r²SCAN+rVV10 relaxation of the starting surface in our DFT code, with other functionals' single points (64 atoms): 5,924 s on 16 vCPUs (AMD EPYC).", "r²SCAN+rVV10 relaxations of a gas in our DFT code, with other functionals' single points, 8 runs (1 to 5 atoms): 29 to 4,167 s each on 8 vCPUs (AMD EPYC, Intel Xeon).", "relaxations with the treatment undone, on the learned potential PET-MAD-S (1.6): 20 s on 32 vCPUs (Intel Xeon 6975P-C).", "r²SCAN+rVV10 relaxations of the surfaces that products leave behind, in our DFT code, with other functionals' single points, 2 runs (63 to 70 atoms): 2,002 to 26,677 s each on 32 vCPUs (AMD EPYC, Intel Xeon).", "basin hopping on the learned potentials PET-MAD-XS and PET-MAD-S (1.6), 2 runs (72 atoms): 988 to 1,110 s each on 16 vCPUs (Intel Xeon).", "r²SCAN+rVV10 relaxations of a coverage's candidates in our DFT code, with other functionals' single points (72 atoms): 10,308 s on 32 vCPUs (AMD EPYC).", "relaxations with a learned potential, and not DFT, 3 runs (72 atoms): 1 to 2 s each on one shared H100.", "a look for atoms to remove, on the learned potential PET-MAD-S (1.6): 35 s on 32 vCPUs (AMD EPYC 9755)."]}